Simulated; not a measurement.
{"formula": "Zr2TiAgO", "space_group": "P4/mmm", "property": "plasma frequency and Fermi velocity", "method": {"name": "r²SCAN", "program": "The DFT code and BoltzTraP2 26.3.1", "known_error": "In our tests on 28 metals, its plasma frequencies missed the measured ones by 13% in the median and were mostly too high, most of all in the magnets Fe and FeSn, at 1.7 and 2.6 times the measured."}, "notes": ["BoltzTraP2 interpolated the bands from 792 irreducible k-points. The sums over the Fermi surface are at 300 K, without spin–orbit coupling. The plasma frequency is Drude's, unscreened. All electrons are taken to have one mean free path λ, which isn't calculated. Correlations that make electrons heavier are left out.", "These are the figures of the magnetic order that is given, and can change much with that order.", "The remaining notes are on the crystal's structure and ground state.", "r²SCAN can give a metal moments that are too large, or that the real one lacks, and can choose the wrong order."], "values": {"plasma_frequency_eV": 3.26, "rms_fermi_velocity_1e5_m_per_s": 3.34, "resistivity_times_mean_free_path_1e-16_ohm_m2": 16.6, "lowest_plasma_frequency_eV": 2.52, "highest_plasma_frequency_eV": 3.57, "resistivity_times_mean_free_path_along_best_axis_1e-16_ohm_m2": 14.5, "resistivity_times_mean_free_path_along_worst_axis_1e-16_ohm_m2": 23.8}, "structure": {"cell": {"a": 4.512, "c": 4.049}, "sites": [["Zr", "2e", 0, 0.5, 0.5], ["Ti", "1a", 0, 0, 0], ["Ag", "1c", 0.5, 0.5, 0], ["O", "1b", 0, 0, 0.5]], "relaxed_in": "r²SCAN", "starting_structure": "a calculated one from the Alexandria database"}, "ground_state": {"method": "r²SCAN", "program": "dft", "energy_above_hull_meV_per_atom": 103, "magnetic_order": "antiferromagnetic"}, "notes_on_the_results": {"notes": ["The plasma frequency is 3.57 eV in the ab plane and 2.52 along c, with a root mean square of 3.26. On their own k-mesh, these sums have 0.60 states per eV and atom at the Fermi level.", "The resistivity times λ is 14.5 × 10⁻¹⁶ Ω m² in the ab plane and 23.8 along c, with a harmonic mean of 16.6."]}, "run_times": {"this_property": ["r²SCAN single point with band energies, 8 runs (10 atoms, 512 k-points, spin-polarised): from 11 s (bands at 54 k-points) to 46 s (bands at 320 k-points) on 16 vCPUs (Intel Xeon), summing to 4.0 min.", "BoltzTraP2, band interpolation and Boltzmann transport, 4 runs (10 atoms, 18 bands): from 4 s (54 irreducible k-points) to 8 s (792 irreducible k-points) on 4 vCPUs (AMD EPYC), summing to 20 s.", "Together these used 65 vCPU-minutes."]}}